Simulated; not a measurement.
{"step": "SiHCl3* → SiCl3* + H*", "covered_by": "iPr-amd*, 2 in the cell, or 1.3 a nm²", "abbreviations": {"iPr-amd": "N,N'-diisopropylacetamidinate, C8H17N2"}, "face": "CoSi₂(111)", "about": "Part of a network of reactions for the thermal atomic layer deposition of CoSi2 on itself. The slab was cut from the crystal at rev-vdW-DF2's lattice (a = 5.349 Å), and is 10.7 Å thick, with its lowest 50% of atoms held and Si outermost. In rev-vdW-DF2 it had the lowest surface energy of 18 endings of 9 low-index faces that aren't polar, each in its smallest cell, at chemical potentials midway between those of the film's equilibria with its two neighbouring solids. In rev-vdW-DF2's tests of this slab with Cl, CO and an adatom, a finer k-mesh than the energies' moved an energy of adsorption by up to 0.02 eV (1.6%), a wider cell (where the site was the same) by 0.01 eV (1.2%), and more held layers by 0.09 eV (7.5%), where the percentages are of those energies' mean size.", "method": "Plane-wave PAW DFT in our DFT code. rev-vdW-DF2 made the structures and vibrations, from starts that learned potentials proposed, and r²SCAN+rVV10, optB88-vdW and RPBE are single points on those structures. optB88-vdW is close kin to rev-vdW-DF2, so their agreement shows little. RPBE has no dispersion, so it binds large fragments too weakly, to the slab and to each other. A star marks what is adsorbed. Energies are electronic, with no zero-point energy unless they say so. PET-MAD ran with D3 dispersion. The slab is Co48Si96, with its lowest 72 atoms held, in a cell of 1.49 nm² by 30 Å, with a dipole correction. Its k-mesh is 2×2 shifted for structures and 3×3 shifted for energies, which are extrapolated from a Gaussian smearing of 0.2 eV. Each energy had a search for lower electronic states. rev-vdW-DF2's also tested for a magnet, and the other methods have spin only where it found one. In a bond or a structure the slab's atoms are marked (s) and the layer's (l), and z is from the slab's highest atom under the layer alone. Atoms count as bonded within 1.22 times the sum of their covalent radii plus 0.1 Å, and hollows of different stacking aren't told apart. Wavenumbers are with the slab held still, so by the reduced mass the stretch of a bond to one of its atoms is too low, by up to about half where that atom is much the lighter. The layer is held still too, so the stretch of a heavy atom's bond to one of its light atoms can be several times too low. The layer's copies are spectators, and whatever the equation names is added to them. Every structure has that same count, which stay whole on the slab but are arranged anew, and its energy is taken against the layer alone, as its own search arranged it, which needn't be the lowest way. What is added can squeeze the spectators into the rest of a small cell, which can cost more than on a wide face at this coverage. Only a metal atom that is added, bare or in a complex, may bond to spectators, and not if one of its ligands is their like. Any other bond to one counts as another species, and so as another step. Whether such a layer would form, or last at a process's temperature, isn't tested here. Each reactant and product is at its lowest found, in a cell of its own with the whole layer. But SiHCl3* was sought by landing the free molecule, so a lower form may lie behind a barrier. A path may pass through such a form, and the values still count from the given one.", "the_layer_alone_in_rev-vdW-DF2": {"copies_by_their_bonds": {"N to 1 Co; N to 1 Si": 2}}, "search": "The learned potential PET-MAD began 18 scans and 40 guesses with the bonds half made, tried tops in 160 further arrangements of the spectators, and refined the lowest. DFT tried 3 of its lowest paths, and a lower one may exist. Moves between sites, of the spectators too, are taken to be faster than the step.", "known_errors": ["Against 15 barriers of small molecules on Ru, Rh, Ir and NiAl, derived from measurements (three are those of functionals that match molecular beams, one of them RPBE), the mean absolute error was 0.41 eV (46% of the mean size) in rev-vdW-DF2, 0.50 (55%) in r²SCAN+rVV10, 0.35 (39%) in optB88-vdW and 0.16 (18%) in RPBE. On average rev-vdW-DF2 put the 7 from the gas 0.56 eV (77%) too low, the 5 splittings on the surface 0.29 eV (31%) too low and the 3 recombinations 0.28 eV (22%) too high. In rev-vdW-DF2, 29 differences between them of over 0.2 eV (0.87 on average) were 58% off, and 86% had the right sign. So rev-vdW-DF2 missed our pass mark (0.2 eV and 25%, with differences under 50% off and 85% right in sign). RPBE met it. Trends between faces are barely tested. No measured case had a halogen, a precursor or a large ligand, or was on Mo or a silicide.", "That check is of clean faces. Among spectators only two values were checked, water's binding among O on Ru and CO's barrier to burning among O on Rh (with 0.44 of a layer, against the measured 0.5), and the mean absolute error was 0.18 eV (20% of the mean size) in rev-vdW-DF2, 0.33 (37%) in r²SCAN+rVV10, 0.18 (21%) in optB88-vdW and 0.27 (30%) in RPBE. These are too few for a pass.", "A lower arrangement may exist. A fragment that is no step's reactant has seldom had such a start.", "Of 161 random states and tops on covered faces, a search twice as long from another seed found one lower by over 0.1 eV for 29 (18%), by 1.12 eV at most, and only a higher one for 25. It found one for 1 of the 2 that had none.", "In 14 random cases with no spin in the narrower cells, VASP's r²SCAN+rVV10 gave the saddles' heights over their two ends within 0.008 eV of this program's on average (1.0% of their mean size), and 0.04 eV at worst."], "outcome": "The top is a saddle that was converged on DFT's forces, with a negative curvature along its mode. DFT relaxations from its two sides gave the structures before and after it. Those could stop at 0.05 eV/Å, so either may be a shelf and no true minimum.", "top_above_the_reactants_eV": {"covered": {"rev-vdW-DF2": 0.81, "r²SCAN+rVV10": 0.77, "optB88-vdW": 0.91, "RPBE": 1.83, "range": "1.06 eV, 98% of their mean size (0.14 eV without RPBE)"}, "clean": {"rev-vdW-DF2": 0.6, "r²SCAN+rVV10": 0.54, "optB88-vdW": 0.7, "RPBE": 0.72}}, "top_above_the_free_molecule_eV": {"covered": {"rev-vdW-DF2": 0.39, "r²SCAN+rVV10": 0.35, "optB88-vdW": 0.33, "RPBE": 2.08, "range": "1.75 eV, 222% of their mean size (0.06 eV without RPBE)", "signs": "agree"}, "clean": {"rev-vdW-DF2": 0.21, "r²SCAN+rVV10": 0.14, "optB88-vdW": 0.2, "RPBE": 0.95}}, "rise_of_the_top_from_the_clean_face_eV": {"rev-vdW-DF2": 0.18, "r²SCAN+rVV10": 0.21, "optB88-vdW": 0.13, "RPBE": 1.13, "range": "1.00 eV, 242% of their mean size (0.08 eV without RPBE)", "signs": "agree"}, "rates": {"about": "By transition-state theory, at kT/h over the highest in free energy of the top and the two sides, with no tunnelling, diffusion or count of equivalent paths. Where two fragments meet, a constant is per site, and is to be multiplied by both coverages. The adsorbate's atoms vibrate harmonically on a rigid slab, with imaginary modes and those under 50 cm⁻¹ raised to that, which understates the entropy of what is loosely bound. They leave out the layer's own vibrations and the entropy of its arrangements. The products apart have no energy here, so no rise to them is counted.", "°C": [200, 300, 400], "forward": {"rev-vdW-DF2_zero_point_change_to_the_top_eV": -0.13, "rev-vdW-DF2_prefactor_over_the_top_at_300_°C_per_s": "2.9e+12", "log10_rate_constant_per_s": {"rev-vdW-DF2": [5.2, 6.5, 7.5], "r²SCAN+rVV10": [5.6, 6.9, 7.8], "optB88-vdW": [4.1, 5.6, 6.7], "RPBE": [-5.6, -2.4, -0.1], "range": [11.2, 9.3, 7.9], "range_without_RPBE": [1.5, 1.3, 1.1]}}, "from_the_gas": {"about": "Of an ideal gas that is trapped at every collision, and then either leaves or takes this step, on 15 sites a nm². It assumes a free way to where the path begins, which may be a ready hole in the layer, so the real chance may be orders of magnitude lower.", "collisions_per_site_and_s_at_10_Pa": [6900.0, 6300.0, 5800.0], "log10_chance_per_collision_if_the_way_in_is_free": {"rev-vdW-DF2": [-7.0, -6.3, -5.7], "r²SCAN+rVV10": [-6.5, -5.9, -5.4], "optB88-vdW": [-6.4, -5.8, -5.3], "RPBE": [-25.0, -21.1, -18.3], "range": [18.6, 15.3, 13.0], "range_without_RPBE": [0.6, 0.5, 0.4]}}}, "in_rev-vdW-DF2": {"apart": {"SiHCl3*": "it lies clear of the slab", "H*": "H to 1 Co and 1 Si"}, "along_the_path": {"before": {"eV_against_the_top_on_the_structures_mesh": -0.69, "parting_Si2–H3_Å": 1.48, "bonded": "it lies clear of the slab"}, "top": {"eV_against_the_top_on_the_structures_mesh": 0.0, "parting_Si2–H3_Å": 1.69, "bonded": "Si to 1 Si; H to 1 Si"}, "after": {"eV_against_the_top_on_the_structures_mesh": -1.23, "parting_Si2–H3_Å": 2.62, "bonded": "Si to 1 Si; H to 1 Co"}}, "at_the_top": {"bonds_to_the_slab_Å": {"Si2–Si(s)": [2.84], "H3–Si(s)": [1.88]}, "own_bonds_Å": {"Cl1–Si2": 2.12, "Si2–H3": 1.69, "Si2–Cl4": 2.09, "Si2–Cl5": 2.1}, "bader_charge_e": -0.41, "bader_charges_e": {"Cl1": -0.74, "Si2": 2.22, "H3": -0.42, "Cl4": -0.74, "Cl5": -0.74}, "work_function_eV": {"the_layer_alone": 3.42, "with_it": 3.63}, "wavenumbers_cm-1": "586i 26 49 57 83 89 100 156 180 247 465 483 495 727 900", "to_the_nearest_spectators_Å": ["Cl4–H(l) 2.74", "Si2–H(l) 2.85"], "structure_Å": "Cl1 0.00 0.00 4.17; Si2 1.53 -0.24 2.73; H3 0.74 -0.89 1.38; Cl4 2.74 1.41 3.16; Cl5 2.60 -1.94 3.33; Si(s) 1.25 0.21 -0.06; H(l) 5.28 2.38 3.50; H(l) -0.55 -2.19 2.77"}}, "notes": ["Some of the clean face's values are from a cell of another width.", "In RPBE the reactant lies above the free molecule at this structure, so barriers and rates from that state mean little there."], "run_times": ["a search for a fragment's layers with the learned potential PET-MAD (279 atoms): 5,493 s on 16 vCPUs (AMD EPYC).", "anneals by molecular dynamics, and relaxations with a learned potential, and not DFT (198 atoms): 154 s on one shared H100.", "relaxations with a learned potential, and not DFT (198 atoms): 2 s on one shared H100.", "rev-vdW-DF2 relaxation of a slab in our DFT code, 4 runs (198 atoms): 214 to 551 s each on 16 vCPUs (AMD EPYC).", "rev-vdW-DF2 single point on a slab in our DFT code, with a search for lower electronic states, 3 runs (198 atoms): 85 to 1,160 s each on 16 vCPUs (AMD EPYC).", "a search for a fragment's poses with the learned potential PET-MAD (149 atoms): 707 s on 16 vCPUs (AMD EPYC).", "a search for a step's saddles with the learned potential PET-MAD, 2 runs (149 to 203 atoms): 3,490 to 6,923 s each on 16 vCPUs (AMD EPYC).", "a search for a fragment's poses among spectators with the learned potential PET-MAD (203 atoms): 1,267 s on 16 vCPUs (Intel Xeon).", "rev-vdW-DF2 search for a saddle and its ends in our DFT code, with the learned potential PET-MAD choosing the steps (203 atoms): 1,486 s on 16 vCPUs (AMD EPYC).", "r²SCAN+rVV10 single point on a slab in our DFT code, with a search for lower electronic states (198 atoms): 479 s on 16 vCPUs (Intel Xeon).", "optB88-vdW single point on a slab in our DFT code, with a search for lower electronic states (198 atoms): 148 s on 16 vCPUs (AMD EPYC).", "RPBE single point on a slab in our DFT code, with a search for lower electronic states (198 atoms): 284 s on 16 vCPUs (Intel Xeon).", "rev-vdW-DF2 single point on a slab in our DFT code, with a search for lower electronic states (203 atoms): 327 s on 32 vCPUs (AMD EPYC).", "r²SCAN+rVV10 single point on a slab in our DFT code, with a search for lower electronic states (203 atoms): 195 s on 32 vCPUs (AMD EPYC).", "optB88-vdW single point on a slab in our DFT code, with a search for lower electronic states (203 atoms): 65 s on 32 vCPUs (AMD EPYC).", "RPBE single point on a slab in our DFT code, with a search for lower electronic states (203 atoms): 50 s on 32 vCPUs (AMD EPYC).", "rev-vdW-DF2 force constants of an adsorbate by finite differences in our DFT code (203 atoms): 1,359 s on 16 vCPUs (Intel Xeon)."]}